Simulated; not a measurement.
{"formula": "As2S3", "space_group": "P-1", "property": "surface energy and band edges", "of": {"face": "(0 0 1)", "termination": "S, with As at 0.43 Å, S at 1.25 Å, As at 2.04 Å, S at 2.49 Å and S at 4.91 Å beneath it as cut"}, "method": {"name": "r²SCAN+rVV10 on a slab, with HSE06 for the band edges that are marked so", "program": "dft", "known_error": "In our tests on ten faces, ionisation energies were on average 0.4 eV off in HSE06 and 0.8 in r²SCAN, and up to 1.1 and 1.7 too low (MgO), and seven faces' affinities 0.3 and 0.4 eV off on average, and up to 0.9 and 1.2; the surface energy is untested."}, "notes": ["Layers, chains or molecules can stay where the learned potential left them, with forces under the limit, so the outer atoms' moves are unsure.", "The cut breaks no bond between nearest neighbours.", "The slab is bare and stoichiometric. A learned potential (PET-OMat) chose its cut and starting positions, from which r²SCAN+rVV10 relaxed it, with its middle held. A reconstruction may have been missed.", "The remaining notes are on the crystal's structure and ground state.", "A real form can lie above another if it is made at high pressure or temperature. DFT can also misrank two forms, as r²SCAN puts rutile above anatase, and hcp Co above bcc.", "The gap in r²SCAN+rVV10 is typically 20 to 30% too narrow, by our tests."], "values": {"surface_energy_J_per_m2": 0.15, "cleavage_energy_meV_per_A2": 19.3, "ionisation_energy_eV": 5.7, "electron_affinity_eV": 3.67, "ionisation_energy_hse06_eV": 6.01, "electron_affinity_hse06_eV": 3.38, "gap_at_face_eV": 2.03, "tensile_surface_stress_averaged_over_directions_N_per_m": 0.0, "outer_atoms_move_out_from_slab_middle_A": {"S": 0.01}}, "structure": {"cell": {"a": 5.759, "b": 8.807, "c": 10.266, "alpha": 77.9, "beta": 76.19, "gamma": 89.85}, "sites": [["As", "2i", 0.0648, 0.1369, 0.3318], ["As", "2i", 0.1881, 0.8271, 0.1626], ["As", "2i", 0.3766, 0.6764, 0.8339], ["As", "2i", 0.3911, 0.3616, 0.6723], ["S", "2i", 0.0543, 0.2759, 0.6262], ["S", "2i", 0.0985, 0.0804, 0.1213], ["S", "2i", 0.2475, 0.4236, 0.881], ["S", "2i", 0.2427, 0.3802, 0.2523], ["S", "2i", 0.311, 0.7761, 0.6228], ["S", "2i", 0.4986, 0.1182, 0.7556]], "relaxed_in": "r²SCAN+rVV10", "starting_structure": "a measured one from the Crystallography Open Database", "slab": {"atoms": 60, "thickness_A": 29.2, "surface_cell": {"a": 5.76, "b": 8.81, "gamma": 89.9}}}, "ground_state": {"method": "r²SCAN+rVV10", "program": "dft", "energy_above_hull_meV_per_atom": 6, "magnetic_order": "none"}, "notes_on_the_results": {"notes": ["Another cut of this face gives 0.15 J/m².", "The remaining notes are on the crystal's structure and ground state.", "The crystal lies 6 meV per atom above another structure of this formula, a measured one (COD 9008211) in space group P2_1/c."]}, "run_times": {"this_property": ["The learned potential PET-OMat, first guess at the structure, which DFT may not use (20 atoms): 7 s on 4 vCPUs (AMD EPYC).", "The learned potential PET-OMat, screening and relaxations of candidate slabs, 3 runs (at most 128 atoms): from 93 s (1 face) to 12 min (14 faces) on 16 vCPUs (AMD EPYC), summing to 16 min.", "r²SCAN+rVV10 relaxation in a fixed cell, 9 runs (6 k-points, cell with vacuum): from 15 s (60 atoms, 2 steps) to 52 s (60 atoms, 7 steps) on 16 vCPUs (AMD EPYC), summing to 4.4 min.", "r²SCAN+rVV10 single point, 16 runs: from 5 s (20 atoms, 24 k-points) to 29 s (60 atoms, 8 k-points, cell with vacuum) on 16 vCPUs (AMD EPYC), summing to 4.0 min.", "r²SCAN+rVV10 single point with band energies, 5 runs: from 8 s (20 atoms, 24 k-points, bands at 1 k-point) to 63 s (60 atoms, 12 k-points, bands at 29 k-points, cell with vacuum) on 16 vCPUs (AMD EPYC), summing to 4.0 min.", "r²SCAN+rVV10 single point with band energies (20 atoms, 16 k-points, bands at 1 k-point): 13 s on 4 vCPUs (AMD EPYC).", "HSE06 single point with band energies (20 atoms, 24 k-points, bands at 4 k-points): 30 s on 32 vCPUs (AMD EPYC).", "HSE06 single point, 4 runs (40 atoms, cell with vacuum): from 6.8 min (3 k-points) to 17 min (6 k-points) on 16 vCPUs (AMD EPYC), summing to 56 min.", "Together these used 23 vCPU-hours.", "These runs were for 5 cuts of its faces together."]}}